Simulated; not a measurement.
{"series": "Knocking atoms off bare Ru(0001), then modified (added Cl: 1 in the cell, or 1.3 per nm²), along the normal", "what_changes": "the kicked atoms", "about": "These values are gathered from the members' own records, and the series may have further members that aren't given here. A pair of members is compared in the methods that have both. The methods disagree on it if two put it in opposite orders, each by more than any stated margin, and it's otherwise too close to tell if one is within that margin. Signs are counted likewise. A percentage is null where the mean size is within the margin. Agreement between methods doesn't show that they're right.", "quantities": [{"quantity": "the least kick that takes it off, in eV", "methods_and_checks": ["Molecular dynamics in r²SCAN in VASP, on few k-points, with each threshold found to within 3%. Where surfaces are compared, each has one site, chosen for its few bonds to the host, and beside a foreign atom if any is. It needn't be the easiest site. A group's atoms all get the same velocity, and the threshold for a recoil of just one of them could be quite different. A sample was searched again in other functionals. Three thresholds in r²SCAN were checked against electron-beam damage. A threshold's largest part is the energy to free an atom, which was checked by 24 elements' cohesive energies, without zero-point or spin–orbit terms. In r²SCAN those are a mean of 0.36 eV (6%) off, and the differences between elements 0.51 eV (25%), of which 94% have the right sign. The three thresholds meet the marks that were set beforehand, but those differences miss theirs, of 20%, so a comparison between elemental solids is rough."], "members": [{"member": "Cl from atom 60, with 3 bonds to Ru", "r²SCAN": 3.94}, {"member": "RuCl from atom 48, with 11 bonds to Ru", "r²SCAN": 8.61}]}, {"quantity": "the frozen removal energy, in eV", "methods_and_checks": ["In VASP, on few k-points. The energy to take the kicked atoms far away with every atom frozen, theirs and the slab's, as single points on the r²SCAN structure. The slab and the free atoms are each neutral, and each the lowest that a few starting spins led to. The other methods start from r²SCAN's electronic states, and only rVV10 has long-range dispersion. Nothing relaxes, so it's more than a desorption energy. It can't be measured."], "members": [{"member": "Cl from atom 60, with 3 bonds to Ru", "r²SCAN": 3.9, "r²SCAN+rVV10": 4.09, "PBEsol": 4.28, "RPBE": 3.39}, {"member": "RuCl from atom 48, with 11 bonds to Ru", "r²SCAN": 8.63, "r²SCAN+rVV10": 9.21, "PBEsol": 10.28, "RPBE": 7.56}], "agreement": {"margin": 0.1, "all methods": {"on_each_member's_sign": {"agree": 2, "disagree": 0}, "on_each_pair's_order": {"agree": 1, "disagree": 0}}, "r²SCAN+rVV10 against r²SCAN": {"on_each_member's_sign": {"agree": 2, "disagree": 0}, "on_each_pair's_order": {"agree": 1, "disagree": 0}, "mean_difference": 0.385, "mean_absolute_difference_as_percent_of_the_mean_size": 6.1, "mean_absolute_difference_in_changes_between_members_as_percent_of_their_mean_size": 8.2}, "PBEsol against r²SCAN": {"on_each_member's_sign": {"agree": 2, "disagree": 0}, "on_each_pair's_order": {"agree": 1, "disagree": 0}, "mean_difference": 1.01, "mean_absolute_difference_as_percent_of_the_mean_size": 16.2, "mean_absolute_difference_in_changes_between_members_as_percent_of_their_mean_size": 26.8}, "RPBE against r²SCAN": {"on_each_member's_sign": {"agree": 2, "disagree": 0}, "on_each_pair's_order": {"agree": 1, "disagree": 0}, "mean_difference": -0.79, "mean_absolute_difference_as_percent_of_the_mean_size": 12.6, "mean_absolute_difference_in_changes_between_members_as_percent_of_their_mean_size": 11.8}}}]}